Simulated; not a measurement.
{"formula": "Sc6SeS5", "space_group": "C2/m", "property": "Bader charges", "method": {"name": "r²SCAN, with Bader's analysis of the density", "program": "our DFT code", "known_error": "In our tests on over 100 crystals, our DFT code's and VASP's mean charges of an element differed by 0.01 e in the median, and by about 0.3 e at most, in perchlorates, where our DFT code's match a calculation with all the electrons."}, "notes": ["Sites are numbered by element in the order of the structure's list, and are given only where an element's atoms differ by 0.05 e or more.", "A Bader charge is not an oxidation state: in a salt it's usually smaller, and in an alloy it also counts how the atoms share the space.", "Our own script averages the atoms' charges, and gives any maximum of the density on a bond between two like atoms of a non-metal or metalloid to those atoms.", "Electrons between the atoms, as in an electride, count as an atom's unless the density has a maximum there."], "values": {"mean_charges_e": {"Sc": 1.62, "Se": -1.45, "S": -1.65}, "charges_of_unlike_sites_e": {"S1": -1.69, "S2": -1.57, "S3": -1.71}, "mean_basin_volumes_Å3": {"Sc": 10.9, "Se": 28.0, "S": 24.9}}, "structure": {"cell": {"a": 6.432, "b": 11.148, "c": 6.439, "beta": 109.48}, "sites": [["Sc", "4i", 0.2545, 0, 0.735], ["Sc", "8j", 0.2395, 0.3273, 0.7329], ["Se", "2a", 0, 0, 0], ["S", "2d", 0, 0.5, 0.5], ["S", "4g", 0, 0.3331, 0], ["S", "4h", 0, 0.1626, 0.5]], "relaxed_in": "r²SCAN", "starting_structure": "a calculated one from the Alexandria database"}, "ground_state": {"method": "r²SCAN", "program": "our DFT code", "energy_above_hull_meV_per_atom": 31, "magnetic_order": "none"}, "run_times": {"this_property": ["Our DFT code, r²SCAN single point with Bader charges (12 atoms, 8×8×8 k-mesh): 17 s on 16 vCPUs (AMD EPYC)."]}}